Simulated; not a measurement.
{"formula": "BaBi3Fe3TiO12", "space_group": "R3", "property": "electronic permittivity and Born charges", "method": {"name": "HSE06 perturbation theory, with the ions held, on the structure from r²SCAN+U (U = 2.5 eV on Fe and 1.4 eV on Ti), in its magnetic order", "program": "dft", "known_error": "In our tests of HSE06 on 15 magnetic insulators, beside four in which it gave no value or didn't finish, the electronic permittivity was typically 6% from the measured one, and no crystal's mean error was much over 10%, except in two compounds of Eu, whose values were 20 and 51% too high."}, "notes": ["The indices and the reflectance, at normal incidence, hold well below the gap and above the vibrations, and the polarisability is by Clausius and Mossotti's relation. A single permittivity is a mean over directions, and the single index and the reflectance follow from the mean electronic permittivity. The principal indices are listed lowest first, and the birefringence is their spread.", "Tensors have x along a and y in the plane of a and b, and a Born tensor is that of the atom at its site's listed position, with a row for each direction of the field. An element's sites are numbered in the structure's order.", "The structure's stability wasn't tested in HSE06.", "The values leave out spin–orbit coupling.", "The remaining notes are on the crystal's structure and ground state.", "In our tests on oxides, the gap in r²SCAN with a U missed measured ones by 0.5 eV on average, and was about as often too wide as too narrow.", "r²SCAN+U can choose the wrong magnetic order, or give one to a crystal that really has none."], "structure": {"cell": {"a": 5.623, "c": 27.9}, "sites": [["Ba", "3a", 0, 0, 0.0004], ["Bi", "3a", 0, 0, 0.2341], ["Bi", "3a", 0, 0, 0.4846], ["Bi", "3a", 0, 0, 0.7337], ["Fe", "3a", 0, 0, 0.1264], ["Fe", "3a", 0, 0, 0.3748], ["Fe", "3a", 0, 0, 0.877], ["Ti", "3a", 0, 0, 0.6197], ["O", "9b", 0.0037, 0.4444, 0.2555], ["O", "9b", 0.1135, 0.7621, 0.8428], ["O", "9b", 0.1238, 0.3475, 0.0918], ["O", "9b", 0.1543, 0.7997, 0.3422]], "relaxed_in": "r²SCAN+U (U = 2.5 eV on Fe and 1.4 eV on Ti)", "starting_structure": "a calculated one from the Materials Project"}, "values": {"electronic_permittivity": 5.81, "refractive_index": 2.41, "principal_refractive_indices": [2.321, 2.453, 2.453], "birefringence": 0.132, "reflectance_below_the_gap": 0.171, "electronic_polarisability_Å3_per_formula_unit": 37.4, "electronic_permittivity_tensor": [[6.02, 0, 0], [0, 6.02, 0], [0, 0, 5.39]], "born_charges_e": [{"site": "Ba", "mean": 2.91, "tensor": [[2.94, 0.03, 0], [-0.03, 2.94, 0], [0, 0, 2.85]]}, {"site": "Bi1", "mean": 4.59, "tensor": [[4.82, 0.15, 0], [-0.15, 4.82, 0], [0, 0, 4.11]]}, {"site": "Bi2", "mean": 4.59, "tensor": [[4.74, 0.15, 0], [-0.15, 4.74, 0], [0, 0, 4.28]]}, {"site": "Bi3", "mean": 4.37, "tensor": [[4.61, -0.01, 0], [0.01, 4.61, 0], [0, 0, 3.9]]}, {"site": "Fe1", "mean": 3.92, "tensor": [[4.14, -0.03, 0], [0.03, 4.14, 0], [0, 0, 3.47]]}, {"site": "Fe2", "mean": 4.04, "tensor": [[4.34, -0.11, 0], [0.11, 4.34, 0], [0, 0, 3.43]]}, {"site": "Fe3", "mean": 4.45, "tensor": [[4.97, -0.06, 0], [0.06, 4.97, 0], [0, 0, 3.4]]}, {"site": "Ti", "mean": 5.47, "tensor": [[5.28, -0.25, 0], [0.25, 5.28, 0], [0, 0, 5.84]]}, {"site": "O1", "mean": -2.97, "tensor": [[-3.21, -0.82, -0.86], [-0.82, -3.19, -0.96], [-0.7, -1.01, -2.5]]}, {"site": "O2", "mean": -2.84, "tensor": [[-3.35, 0.37, -0.2], [0.2, -2.69, -0.49], [-0.08, -0.56, -2.48]]}, {"site": "O3", "mean": -2.83, "tensor": [[-2.4, -0.17, -0.48], [0.03, -3.53, 0.09], [-0.46, 0.21, -2.56]]}, {"site": "O4", "mean": -2.81, "tensor": [[-3.27, 0.86, 0.13], [0.75, -2.26, -0.26], [0.41, -0.36, -2.89]]}]}, "ground_state": {"method": "r²SCAN+U", "program": "dft", "energy_above_hull_meV_per_atom": 20, "magnetic_order": "antiferromagnetic"}, "run_times": {"this_property": ["HSE06 single point (40 atoms, 16 k-points, spin-polarised): 82 s on 16 vCPUs (AMD EPYC).", "HSE06 DFPT permittivity and Born charges with their ground state (40 atoms, 16 k-points, further k-points of its own for the field's response, spin-polarised): 18 min on 32 vCPUs (AMD EPYC).", "Together these used 9.7 vCPU-hours."]}}